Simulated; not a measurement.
{"formula": "ScInS2", "space_group": "P6_3/mmc", "property": "effective masses", "method": {"name": "r²SCAN without spin–orbit coupling or phonons, as the bare bands' conductivity masses, averaged over each edge's carriers at 300 K", "program": "The DFT code and BoltzTraP2 26.3.1", "known_error": "In our tests against HSE06 with spin–orbit coupling, r²SCAN's mean masses were 8% off for the electrons of 12 semiconductors and 13% off for the holes of nine, which were mostly too light."}, "notes": ["A carrier's mass is the harmonic mean over directions.", "The distance to the next band is the least at one k-point, among the states within 0.1 eV of the edge.", "Spin–orbit coupling on its heavy atoms can change the masses markedly."], "values": {"electron_mass_mₑ": 0.54, "electron_masses_by_direction_mₑ": {"in the ab plane": 0.48, "along c": 0.72}, "electron_density_of_states_mass_mₑ": 0.85, "effective_density_of_conduction_states_at_300_K_per_cm3": 2e+19, "conduction_bottom_at": "K", "distance_to_the_next_conduction_band_eV": 0.37, "hole_mass_mₑ": 0.32, "hole_masses_by_direction_mₑ": {"in the ab plane": 0.69, "along c": 0.15}, "hole_density_of_states_mass_mₑ": 0.41, "effective_density_of_valence_states_at_300_K_per_cm3": 6.5e+18, "valence_top_at": "Γ", "distance_to_the_next_valence_band_eV": 1.25}, "structure": {"cell": {"a": 3.738, "c": 14.89}, "sites": [["Sc", "2a", 0, 0, 0], ["In", "2c", "1/3", "2/3", 0.25], ["S", "4f", "1/3", "2/3", 0.5967]], "relaxed_in": "r²SCAN", "starting_structure": "a calculated one, made by putting other elements into a structure from the Materials Project or the Crystallography Open Database and relaxing it with the learned potential PET-OMat"}, "ground_state": {"method": "r²SCAN", "program": "dft", "energy_above_hull_meV_per_atom": 42, "magnetic_order": "none"}, "notes_on_the_results": {"notes": ["The remaining notes are on the crystal's structure and ground state.", "At its size, the gap in r²SCAN is typically 20 to 40% too narrow, by our tests, and can be under half the real one."]}, "run_times": {"this_property": ["r²SCAN single point with band energies, 2 runs (8 atoms, 243 k-points): 8 s (bands at 32 k-points) and 14 s (bands at 80 k-points) on 4 vCPUs (AMD EPYC).", "r²SCAN single point with band energies, 4 runs (8 atoms, 243 k-points): from 5 s (bands at 155 k-points) to 8 s (bands at 320 k-points) on 16 vCPUs (AMD EPYC), summing to 26 s.", "BoltzTraP2, band interpolation and Boltzmann transport (8 atoms, 5 bands, 464 irreducible k-points): 23 s on 4 vCPUs (Intel Xeon).", "Together these used 9.9 vCPU-minutes."]}}